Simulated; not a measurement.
{"formula": "BaCu3Rh4O12", "space_group": "Im-3", "property": "electric field gradients and quadrupole couplings", "method": {"name": "r²SCAN+U (U = 3 eV on Cu)", "program": "dft", "known_error": "In our tests on 74 crystals, none a known magnet or with a U, 83 quadrupole couplings lay typically 10% from the measured ones, but small ones can be far off, and in four salts with nearly degenerate d orbitals Fe's Mössbauer splittings were mostly 1.6 to 3 times too large."}, "notes": ["The gradients are for atoms at rest. Vzz is the tensor's principal value of largest size. A coupling is the size of eQVzz/h, for the isotope's tabulated quadrupole moment Q (Stone, IAEA, INDC(NDS)-0833, 2021).", "The gradients are those of the magnetic state, whose order, uneven filling of the orbitals or slight distortion can give a site a gradient or an asymmetry that the structure's symmetry forbids. Where it makes a site's atoms differ, the largest is given. An NQR line leaves out the hyperfine field of that order, which would split it.", "The remaining notes are on the crystal's structure and ground state.", "r²SCAN+U can choose the wrong magnetic order, or give one to a crystal that really has none."], "caution": "Some of these results are doubtful; see the notes after them.", "structure": {"cell": {"a": 7.511}, "sites": [["Ba", "2a", 0, 0, 0], ["Cu", "6b", 0, 0.5, 0.5], ["Rh", "8c", 0.25, 0.25, 0.25], ["O", "24g", 0, 0.1813, 0.3142]], "relaxed_in": "r²SCAN+U (U = 3 eV on Cu)", "starting_structure": "a calculated one from the Alexandria database"}, "values": {"sites": {"Ba": {"Vzz_1e21_V_per_m2": 0.0}, "Cu": {"Vzz_1e21_V_per_m2": -8.21, "asymmetry": 0.01, "Vzz_axis": "along ⟨100⟩", "isotope": "63Cu", "quadrupole_coupling_size_MHz": 43.7, "highest_NQR_line_MHz": 21.8}, "Rh": {"Vzz_1e21_V_per_m2": 6.56, "asymmetry": 0.0}, "O": {"Vzz_1e21_V_per_m2": 8.93, "asymmetry": 0.85, "isotope": "17O", "quadrupole_coupling_size_MHz": 5.53, "highest_NQR_line_MHz": 1.5}}}, "ground_state": {"method": "r²SCAN+U", "program": "dft", "energy_above_hull_meV_per_atom": 56, "magnetic_order": "ferromagnetic"}, "notes_on_the_results": {"notes": ["Among the atoms of Cu, Vzz lies along 3 different directions.", "By Löwdin's projections, Cu's d orbitals hold 9.31 electrons, and dxy + dx²−y² − (dxz + dyz)/2 − dz² is −0.59, with z along the axis of Vzz. These counts move charge from anions to cations, so they compare only between sites with like neighbours, and to about 0.03 electron. A positive imbalance makes Vzz more positive, but uneven p orbitals, which aren't counted, often outweigh it.", "At Rh and O, a coarser mesh of k-points may change the gradient by up to a quarter, or by 0.04 × 10²¹ V/m² where it is small.", "Where the asymmetry is near 1, Vzz's sign and axis say little.", "The remaining notes are on the crystal's structure and ground state.", "The Rh ions lie on a symmetry axis and, by a rough count from the net moment, may have their d level partly filled, and no run started from a Jahn–Teller distortion that alternates from ion to ion. So r²SCAN+U could have missed a gap that needs such a distortion, or an order of the orbitals or charges.", "The electrons with a U may settle in several states, and this is the lowest that a search found in this cell.", "The crystal comes out as a metal with its U, which suits insulators: a U favours moments, and an order of charges or orbitals that would open a gap can be missed.", "The ground state leaves out spin–orbit coupling, which is strong on Rh, and can change or remove the moments, and with them the order and any gap."]}, "run_times": {"this_property": ["r²SCAN+U single point with electric field gradients, 2 runs (20 atoms, spin-polarised): 38 s (8×8×8 k-mesh) and 95 s (864 k-points) on 16 vCPUs (Intel Xeon).", "r²SCAN+U single point (20 atoms, 8×8×8 k-mesh, spin-polarised): 57 s on 16 vCPUs (Intel Xeon).", "Together these used 51 vCPU-minutes."]}}